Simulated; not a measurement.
{"formula": "SrTa2V2O11", "space_group": "Cm", "property": "Pockels effect", "method": {"name": "r²SCAN perturbation theory for χ⁽²⁾, the Raman tensors, the Born charges and the vibrations at Γ, in a clamped cell at 0 K and at low optical frequency", "program": "The DFT code, with our own scripts for combining those by Veithen, Gonze and Ghosez's formula", "known_error": "In our tests of χ⁽²⁾, from which the electrons' part follows, on 17 crystals with gaps over 1.5 eV in r²SCAN, a main entry was typically 15% from the one measured with infrared light and at worst 3 times it, in NaNO₂, and small entries were far rougher."}, "notes": ["The electrons' response keeps r²SCAN's own gap, which is about 3.2 eV on its k-mesh, though a mesh can miss the band edges. The electrons' part of r doesn't rest on the vibrations, and is given for its own best directions.", "Here x lies along a, and z is normal to a and b.", "The values leave out spin–orbit coupling.", "The remaining notes are on the crystal's structure and ground state.", "In our tests on thirteen oxides of pentavalent V, the gap in r²SCAN was from 13% narrower than the measured one to 30% wider, and more often wider."], "structure": {"cell": {"a": 9.527, "b": 5.549, "c": 9.514, "beta": 109.22}, "sites": [["Sr", "2a", 0, 0, 0], ["Ta", "2a", 0.0859, 0, 0.3893], ["Ta", "2a", 0.8267, 0, 0.6119], ["V", "2a", 0.3656, 0, 0.1852], ["V", "2a", 0.5732, 0, 0.8155], ["O", "2a", 0.2314, 0, 0.2703], ["O", "2a", 0.2725, 0, 1.0067], ["O", "2a", 0.5995, 0, -0.0059], ["O", "2a", 0.746, 0, 0.7883], ["O", "2a", 0.9286, 0, 0.4703], ["O", "4b", 0.1931, 0.2504, 0.5156], ["O", "4b", 0.4743, 0.2596, 0.2268], ["O", "4b", 0.4739, 0.2594, 0.7453]], "relaxed_in": "r²SCAN", "starting_structure": "a calculated one from the Open Quantum Materials Database"}, "values": {"largest_r_pm_per_V": null, "largest_n3r_pm_per_V": null, "largest_n3r_over_the_permittivity_along_the_field_pm_per_V": null, "largest_electrons_part_pm_per_V": 0.88, "refractive_indices_for_light_polarised": {"at θ = 1° from z and φ = 180° from x": 1.951, "at θ = 89° from z and φ = 0° from x": 2.087, "along b": 2.09}}, "ground_state": {"method": "r²SCAN", "program": "dft", "energy_above_hull_meV_per_atom": 0, "magnetic_order": "none"}, "notes_on_the_results": {"notes": ["No r is given. A vibration at Γ is imaginary, at 39i cm⁻¹, so in r²SCAN the crystal would distort, unless zero-point motion or heat holds it. The ions' response is given only at a minimum. That vibration's kinetic energy is 46% Sr and 46% O. Moving the atoms along the vibration at 39i cm⁻¹ would lower the space group to P1."]}, "run_times": {"this_property": ["r²SCAN DFPT Raman tensors and χ⁽²⁾ with their ground state (16 atoms, 18 k-points, 48-point k-mesh for the density and further k-points of its own for the field's response): 1.8 min on 16 vCPUs (AMD EPYC).", "r²SCAN DFPT Γ-point phonons, permittivity and Born charges with their ground state (16 atoms, 32 k-points, further k-points of its own for the field's response): 38 s on 16 vCPUs (AMD EPYC).", "r²SCAN DFPT Γ-point phonons with their ground state (16 atoms, 192 k-points): 1.7 min on 16 vCPUs (AMD EPYC).", "Together these used 66 vCPU-minutes."]}}